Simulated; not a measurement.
{"material": "amorphous Si₃₇S₆₃", "family": "selector and phase-change alloys", "design": {"base": "S", "second": "Si", "second_percent": 37, "third": null, "third_percent": 0, "fourth": null, "fourth_percent": 0}, "nominal_atomic_percent": {"S": 63.0, "Si": 37.0}, "method": "One cell of this glass, which learned potentials quenched from the melt and DFT then relaxed. One cell's values scatter about the glass's. The melts were cooled under a load, which was chosen to bring six trial glasses near their measured densities. So fast a quench leaves more disorder than a real glass has, and the composition may really crystallise or unmix. VASP then calculated the cells in r²SCAN+rVV10 at one k-point, without spin. A cell counts as relaxed if no force is over 0.15 eV/Å. A learned potential proposes how the ions follow a strain or a field, and directions in which it slides are pinned. That can leave one cell's modulus a fifth too high. The moduli are Voigt's averages, an upper bound. Neighbours are counted within 0.4 Å of the sum of their covalent radii but not across four-membered rings, and their means are over the atoms. The mean bond length averages each kind of bond's median. The formation energy is from the elements' crystals and molecules, whose runs had their own cutoff and k-meshes, with no correction. The electrons' responses are plain r²SCAN's. The spectrum is of independent electrons on a finer mesh, with the empty bands raised by HSE06's shift. Tauc's line is fitted where α is 100,000 to 400,000 per cm. The index is at 1550 nm, from that spectrum alone. The index leaves out the defects' absorption, below the Tauc gap or under 0.25 eV in r²SCAN. A nearly gapless cell's index can be a fifth from the others'.", "check_against_measurements": {"summary": "Against measurements on chalcogenide films and glasses, this method's mean error, and its root-mean-square error in a change, were: density 3% low and 4% (32 cases, and 1 with no value); Young's modulus 14% low and 20% (32 cases); index 7% high and 11% (18 cases); dielectric constant κ 4% high and 24% (8 cases, and 2 with no value); Tauc gap 22% low and 29% (27 cases). Over amorphous materials of all sorts, they were 1% high and 2% for 50 bond lengths, and 1% high and 13% for 53 coordination numbers. Between like materials the Tauc gap did no better than predicting no change. There were too few cases to judge dielectric constant κ. No formation energy or thermal conductivity was compared.", "properties": {"density": {"bar": "met", "least_change_taken_as_resolved": "10%"}, "Young's modulus": {"bar": "missed, with an error in a change of 20%, against a bar of 13% and 44% for predicting no change", "least_change_taken_as_resolved": "22%"}, "refractive index": {"bar": "missed, with an error in a change of 11%, against a bar of 3.5% and 22% for predicting no change", "least_change_taken_as_resolved": "13%"}, "mean bond length": {"bar": "missed, with an error in a change of 2.7% among films, against a bar of 2% and 22% for predicting no change", "least_change_taken_as_resolved": "4%"}, "mean coordination number": {"bar": "missed, with an error in a change of 13% (15% among films), against a bar of 10% and 69% for predicting no change", "least_change_taken_as_resolved": "17%"}}, "failed": {"Tauc gap, between like materials": "an error in a change of 29%, against a bar of 9% and 24% for predicting no change"}}, "atoms_in_the_cell": {"S": 63, "Si": 37}, "density_g_per_cm3": 1.752, "youngs_modulus_gpa": 14.38, "mean_coordination": 2.74, "mean_bond_length_angstrom": 2.156, "formation_energy_ev_per_atom": -0.576, "static_dielectric_constant": 5.124, "refractive_index": 1.901, "tauc_gap_ev": 3.151, "bulk_modulus_gpa": 10.095, "shear_modulus_gpa": 5.695, "electronic_dielectric_constant": 3.674, "hse06_gap_between_levels_at_gamma_ev": 1.672, "failures": [], "structure_from_the_learned_potential": {"cubic_cell_side_angstrom": 14.208, "positions_angstrom": {"S": [[8.502, 2.084, 0.254], [13.511, 7.204, 4.328], [1.233, 9.132, 12.943], [11.504, 13.225, 8.057], [4.422, 9.363, 3.345], [7.776, 3.672, 5.088], [3.477, 14.041, 8.714], [12.795, 6.127, 0.901], [13.381, 9.191, 10.16], [3.728, 0.233, 12.284], [5.877, 12.483, 10.782], [4.879, 5.08, 7.075], [2.729, 0.966, 4.583], [4.774, 10.155, 13.98], [6.013, 4.467, 13.516], [7.501, 5.741, 10.744], [12.977, 11.654, 12.686], [2.806, 6.95, 4.906], [1.706, 12.345, 0.147], [11.119, 8.944, 7.662], [0.721, 12.091, 7.42], [9.406, 13.098, 1.419], [13.863, 10.072, 1.747], [8.345, 0.183, 8.869], [7.854, 7.47, 7.935], [10.725, 5.427, 3.711], [10.305, 11.013, 10.493], [10.727, 8.475, 2.259], [9.104, 10.056, 13.777], [1.294, 4.297, 5.811], [7.487, 3.598, 8.433], [10.578, 2.45, 7.02], [1.162, 12.451, 3.747], [8.965, 8.678, 5.062], [10.1, 7.743, 10.867], [4.264, 12.064, 5.575], [13.074, 2.838, 2.364], [0.124, 0.179, 9.664], [8.188, 0.149, 5.225], [10.465, 11.676, 4.592], [8.097, 11.012, 7.159], [4.281, 3.982, 3.907], [1.716, 1.071, 1.362], [5.321, 1.643, 6.502], [12.024, 8.329, 13.134], [7.254, 9.379, 10.925], [6.986, 7.539, 13.84], [6.725, 1.659, 11.585], [3.565, 7.309, 0.978], [9.446, 13.723, 12.219], [5.915, 1.367, 2.975], [9.862, 2.592, 10.463], [1.563, 5.156, 2.396], [9.548, 5.341, 0.11], [7.26, 11.394, 3.493], [0.405, 3.67, 13.775], [2.303, 11.676, 10.617], [4.335, 12.696, 2.374], [4.423, 7.224, 11.773], [6.509, 13.388, 14.112], [7.37, 5.257, 2.522], [13.471, 0.844, 6.171], [12.832, 0.619, 13.826]], "Si": [[8.582, 10.801, 5.051], [3.482, 9.458, 1.431], [6.334, 3.481, 6.653], [1.652, 13.016, 9.088], [5.143, 11.323, 3.776], [9.015, 9.088, 7.124], [3.14, 13.153, 4.1], [13.556, 13.694, 7.805], [8.063, 7.648, 9.998], [9.088, 2.156, 8.498], [7.469, 5.523, 0.476], [1.035, 5.876, 4.336], [11.379, 0.506, 6.502], [0.827, 13.378, 1.829], [6.173, 6.174, 12.293], [13.472, 9.653, 12.299], [11.082, 9.551, 0.416], [14.111, 1.928, 0.676], [7.771, 1.827, 3.935], [3.862, 13.133, 10.596], [8.596, 0.93, 10.871], [1.409, 10.296, 0.588], [5.809, 14.064, 12.235], [4.595, 1.974, 4.524], [9.389, 2.219, 2.221], [12.707, 13.575, 1.396], [11.316, 9.316, 9.723], [3.355, 4.976, 5.545], [9.461, 4.605, 2.186], [12.045, 6.806, 2.745], [14.023, 4.5, 1.439], [4.776, 8.091, 13.706], [9.232, 9.656, 11.729], [8.477, 0.001, 14.092], [12.507, 11.361, 0.586], [10.198, 13.835, 4.681], [10.74, 0.264, 2.474]]}}, "structure_relaxed_by_dft": {"cubic_cell_side_angstrom": 14.259, "positions_angstrom": {"S": [[8.659, 2.123, 0.223], [13.679, 7.179, 4.33], [1.041, 9.122, 13.03], [11.566, 13.233, 8.106], [4.272, 9.564, 3.316], [7.872, 3.695, 5.093], [3.538, 14.076, 8.808], [12.948, 6.246, 0.884], [13.28, 9.167, 10.288], [3.8, 0.206, 12.378], [5.911, 12.462, 10.899], [4.974, 5.089, 7.049], [2.787, 1.132, 4.397], [4.699, 10.126, 13.975], [6.17, 4.537, 13.622], [7.57, 5.674, 10.769], [12.94, 11.673, 12.848], [2.92, 6.973, 4.807], [1.687, 12.355, 0.112], [10.988, 9.463, 7.721], [0.768, 12.151, 7.469], [9.457, 13.216, 1.492], [13.909, 10.162, 1.845], [8.4, 0.122, 8.93], [7.755, 7.625, 7.952], [10.943, 5.368, 3.673], [10.179, 10.601, 11.0], [10.836, 8.507, 2.436], [9.01, 10.321, 14.248], [1.445, 4.344, 5.801], [7.506, 3.543, 8.451], [10.585, 2.378, 7.047], [1.163, 12.65, 3.715], [8.89, 8.778, 5.089], [10.354, 7.215, 10.235], [4.29, 12.298, 5.475], [13.087, 2.898, 2.303], [0.158, 0.202, 9.677], [8.227, 0.174, 5.194], [10.399, 11.719, 4.57], [7.888, 11.14, 7.062], [4.454, 4.081, 3.855], [1.659, 1.079, 1.242], [5.369, 1.666, 6.404], [11.792, 8.411, 13.302], [7.282, 9.192, 10.992], [7.074, 7.619, 13.839], [6.804, 1.609, 11.661], [3.564, 7.325, 1.03], [9.531, 13.743, 12.283], [6.042, 1.437, 2.896], [9.89, 2.557, 10.488], [1.608, 5.06, 2.37], [9.684, 5.431, 0.136], [7.225, 11.48, 3.409], [0.365, 3.691, 13.773], [2.311, 11.744, 10.696], [4.327, 12.89, 2.271], [4.43, 7.127, 11.894], [6.609, 13.471, 14.215], [7.527, 5.369, 2.543], [13.5, 0.798, 6.194], [12.776, 0.641, 13.879]], "Si": [[8.472, 10.863, 5.034], [3.426, 9.465, 1.359], [6.415, 3.484, 6.639], [1.69, 13.074, 9.148], [5.111, 11.497, 3.669], [8.919, 9.223, 7.175], [3.155, 13.352, 3.998], [13.619, 13.716, 7.854], [8.234, 7.602, 10.032], [9.105, 2.098, 8.542], [7.591, 5.65, 0.481], [1.145, 5.876, 4.287], [11.424, 0.447, 6.563], [0.805, 13.44, 1.749], [6.294, 6.221, 12.3], [13.29, 9.633, 12.386], [10.922, 9.667, 0.578], [14.089, 1.964, 0.627], [7.866, 1.874, 3.924], [3.913, 13.15, 10.689], [8.666, 0.875, 10.93], [1.326, 10.303, 0.561], [5.877, 14.069, 12.319], [4.697, 2.055, 4.419], [9.494, 2.278, 2.199], [12.719, 13.631, 1.384], [11.14, 9.169, 9.849], [3.484, 5.027, 5.499], [9.576, 4.688, 2.17], [12.182, 6.864, 2.749], [14.081, 4.548, 1.392], [4.814, 8.034, 13.779], [9.206, 9.04, 12.354], [8.576, 0.024, 14.141], [12.498, 11.371, 0.669], [10.237, 13.864, 4.717], [10.811, 0.306, 2.527]]}}, "run_times": ["melt and quench on a learned NEP in LAMMPS, and an anneal on PET-MAD-S 1.6, 6 runs (100 atoms): 982 to 1,131 s each on 4 vCPUs (AMD EPYC).", "r²SCAN+rVV10 relaxation in VASP, 6 runs (100 atoms): 854 to 3,377 s each on 16 vCPUs (AMD EPYC, Intel Xeon).", "r²SCAN response to a field in VASP, 4 runs (100 atoms): 1,122 to 2,277 s each on 16 vCPUs (AMD EPYC, Intel Xeon).", "r²SCAN+rVV10 force constants in VASP, 4 runs (100 atoms): 846 to 1,469 s each on 16 vCPUs (AMD EPYC, Intel Xeon).", "r²SCAN+rVV10 elastic constants in VASP, 5 runs (100 atoms): 1,137 to 2,058 s each on 16 vCPUs (AMD EPYC, Intel Xeon).", "HSE06 levels in VASP, 4 runs (100 atoms): 132 to 207 s each on 16 vCPUs (AMD EPYC, Intel Xeon).", "r²SCAN optical spectrum in VASP, 4 runs (100 atoms): 349 to 702 s each on 16 vCPUs (AMD EPYC, Intel Xeon).", "r²SCAN+rVV10 elastic constants in VASP, with no result: 1,748 s on 16 vCPUs (AMD EPYC)."]}